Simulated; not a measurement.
{"formula": "Na3ZrF7", "space_group": "Cm", "property": "spin–orbit splittings at the band edges", "method": {"name": "r²SCAN with spin–orbit coupling", "program": "our DFT code", "known_error": "In our tests on 11 semiconductors with no atom heavier than tellurium, r²SCAN's split-off energies were typically 5% under the measured ones (in Carrier and Wei, arXiv:cond-mat/0403409), while its gaps are usually too narrow, and its spin splittings have had only one test against measurement (Sakano et al., arXiv:1205.3005)."}, "notes": ["The bands, and so the gap, were made self-consistent with spin–orbit coupling, with no atom moved.", "Coordinates of k are in the reciprocal axes of the conventional cell.", "The remaining notes are on the crystal's structure and ground state.", "The gap of a halide in r²SCAN is typically 25 to 35% too narrow, by our tests."], "values": {"r²SCAN_gap_without_the_coupling_eV": 7.09, "r²SCAN_gap_with_the_coupling_eV": 7.09, "valence_top_at": "zone-boundary point k = (0, 0, 0.5)", "conduction_bottom_at": "Γ", "valence_spin_splitting_meV": 0, "valence_spin_splitting_coefficient_α_eV_Å": "under 0.05", "conduction_spin_splitting_meV": 0, "conduction_spin_splitting_coefficient_α_eV_Å": "under 0.05"}, "structure": {"cell": {"a": 7.588, "b": 7.715, "c": 6.219, "beta": 124.17}, "sites": [["Na", "2a", 0, 0, 0], ["Na", "4b", 0.023, 0.2696, 0.5594], ["Zr", "2a", 0.4685, 0, 0.0207], ["F", "2a", 0.1378, 0, 0.7585], ["F", "2a", 0.3602, 0, 0.2634], ["F", "2a", 0.6623, 0, 0.8849], ["F", "4b", 0.1718, 0.324, 0.2991], ["F", "4b", 0.3905, 0.2318, 0.8189]], "relaxed_in": "r²SCAN", "starting_structure": "a calculated one from the Materials Project"}, "ground_state": {"method": "r²SCAN", "program": "our DFT code", "energy_above_hull_meV_per_atom": 15, "magnetic_order": "none"}, "repeats": [{"of": "a study of the band edges with spin–orbit coupling", "report": ["VASP calculated the crystal again in r²SCAN with spin–orbit coupling, self-consistently and with no atom moved. VASP's levels were taken at the k-points of our DFT code's edges. The bands without the coupling are our DFT code's, and so is the finding of which levels have opposed spins.", "Band gap with the coupling: 7.08 eV, indirect, from the zone-boundary point k = (0, 0, 0.5) to Γ. At the valence edge's k-point the direct gap is only 7.1 meV wider. Here k is in the reciprocal axes of the conventional cell.", "Without the coupling, the conduction edge at Γ has three levels within 161 meV. With it, the second pair of levels there lies 78 meV higher than the first, and the third 181 meV higher. The closest fit to one threefold level has a split-off energy of 74 meV, with the reverse of the coupling's sign in p orbitals. That doesn't count as a value, since unrelated levels can fit an energy so far under their spread by chance.", "Without the coupling, the valence edge isn't a threefold level that lies clear of the other bands, so it gets no split-off energy.", "Spins at the valence edge: the band's two branches lie within 1 meV of each other. Near the zone-boundary point k = (0, 0, 0.5) they have no splitting that is linear in k, or one with a coefficient under 0.05 eV Å.", "Spins at the conduction edge: the band's two branches lie within 1 meV of each other. Near Γ they have no splitting that is linear in k, or one with a coefficient under 0.05 eV Å. The fit gives about 0.035, which is too small for this tool to resolve."]}], "notes_on_the_results": {"notes": ["Without the coupling, the conduction edge at Γ has three levels within 161 meV. With it, the second pair of levels there lies 80 meV higher than the first, and the third 164 meV higher. The closest fit to one threefold level has a split-off energy of 34 meV. That doesn't count as a value, since unrelated levels can fit so small an energy by chance.", "Without the coupling, the valence edge isn't a threefold level that lies clear of the other bands, so it gets no split-off energy.", "Spins at the valence edge: the band's two branches lie within 1 meV of each other. Near the zone-boundary point k = (0, 0, 0.5) they have no splitting that is linear in k, or one with a coefficient under 0.05 eV Å. The fit gives about 0.007, which is too small to be resolved here.", "Spins at the conduction edge: the band's two branches lie within 1 meV of each other. Near Γ they have no splitting that is linear in k, or one with a coefficient under 0.05 eV Å. The fit gives about 0.031, which is too small to be resolved here."]}, "run_times": {"this_property": ["Our DFT code, r²SCAN+SOC single point with band energies (11 atoms, 60 k-points, with a search for the band edges over many further k-points): 53 s on 16 vCPUs (Intel Xeon)."]}}